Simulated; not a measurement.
{"molecule": "CoCp(C2Me2)", "what": "The cross section and rate for the ionisation of (2-butyne)(cyclopentadienyl)cobalt by electrons, with its polarisability, in the gas", "formula": "C9H11Co", "ligands": {"Cp": "cyclopentadienyl", "C2Me2": "2-butyne"}, "about": "Each species is calculated as one molecule in vacuum, in its lowest form found. Molecules are chosen to fill series, and some have never been made.", "series": ["The ions of MCp(C2Me2), in the gas", "The ions of CoCpL (L neutral), in the gas"], "method": {"structure": "The lowest form found of the neutral, a triplet, from starts that the learned potential OrbMol-v2 proposed. It was relaxed in ωB97X-D3(BJ), in PySCF.", "cross_section": "The binary-encounter-Bethe (BEB) model of Kim and Rudd (Phys. Rev. A 50, 3954), a formula with no fitted constant, on the binding and kinetic energies of Hartree–Fock orbitals from PySCF 2.15.1. Those are in def2-TZVP. The level with the largest share (87%) of the orbital that ωB97X-D3(BJ)'s ion lacks is moved to ωB97M-V's vertical ionisation energy, as is any that lies above that, and the others keep Hartree–Fock's energies, which are often too deep. The rates depend strongly on those levels, so they're rougher than the peak. It's the total over all the ions that a collision gives, but leaves out excitation followed by autoionisation. Orbitals of like energies are listed together. Atoms beyond Ne have that basis uncontracted, and SBKJC core potentials, after Huo and Kim (Chem. Phys. Lett. 319, 576). Ionisation from those cores is left out.", "on_G₀W₀'s_levels": "The same sum, on ωB97X-D3(BJ)'s orbitals in that basis, with their binding energies from PySCF's G₀W₀ (density-fitted, by analytic continuation), and with no level moved. Each estimates a band of the photoelectron spectrum, without spin–orbit coupling, though beyond about 20 eV a real band often breaks up into satellites. Levels that DFT puts deeper than 40 eV only keep DFT's energies, and are marked so. A level's make-up is Löwdin's, in the free atoms' orbitals. Each spin has levels of its own, which only roughly stand for the ion's multiplets.", "dipole_and_polarisability": "ωB97M-V without its VV10 term, in PySCF, with all electrons in x2c-TZVPPall and diffuse functions. The polarisability is the electronic part alone, from the dipole in small static fields."}, "checks_against_measurements": ["On 1 measured peak cross section of a transition metal's compound, BEB on Hartree–Fock's levels is off by 0.30 Å² (2.0%), but that is too few to judge. BEB on G₀W₀'s levels is off by 9.7%.", "The rates, and the cross sections away from the peak, aren't checked.", "On 23 measured first photoelectron bands of transition metals' compounds (mostly closed shells), G₀W₀ is off by a mean of 0.25 eV (2.6%) and at most 0.7 eV, which passes the limit of 5% that was set beforehand. Their deeper levels aren't checked.", "On 16 measured polarisabilities (of hydrides, halides, three metallocenes and OsO4), ωB97M-V is off by a mean of 0.31 Å³ (3.6%), which passes the limit of 6% that was set beforehand, as do its trends. It had no case like this one, so this counts as unchecked."], "doubts": ["Some of these results are doubtful; see the notes after them."], "vertical_ionisation_energy_eV": {"ωB97M-V": 7.24, "PBE0-D3(BJ)": 7.14, "r²SCAN-D4": 6.89, "B2GP-PLYP-D3(BJ)": 7.09}, "Hartree–Fock_orbitals_[binding_eV,kinetic_eV,electrons]": [[8.1, 42.2, 1, "moved to the ionisation energy"], [8.3, 34.5, 1], [8.3, 47.0, 1], [8.9, 31.0, 1], [8.9, 34.4, 1], [9.8, 30.9, 1], [9.8, 35.6, 1], [10.1, 30.0, 1], [11.5, 63.5, 1], [13.0, 144.1, 1], [13.8, 161.0, 1], [14.1, 37.3, 3], [14.3, 78.0, 1], [14.6, 56.2, 1], [14.7, 29.1, 1], [14.7, 45.3, 2], [14.9, 34.0, 2], [14.9, 58.0, 1], [15.2, 27.0, 4], [15.7, 27.6, 3], [16.1, 36.8, 1], [16.6, 41.7, 1], [16.7, 79.7, 1], [16.9, 214.0, 1], [17.1, 133.0, 1], [18.1, 37.4, 1], [18.2, 210.6, 1], [18.5, 154.4, 1], [18.9, 204.6, 1], [19.1, 28.8, 1], [19.3, 40.5, 1], [19.9, 36.0, 2], [20.0, 39.2, 1], [20.1, 46.7, 1], [24.8, 41.8, 2], [26.0, 41.9, 4], [26.7, 36.1, 2], [29.0, 42.7, 2], [31.8, 38.0, 2], [76.4, 113.7, 3], [86.0, 116.3, 3], [120.3, 60.1, 1], [128.4, 60.9, 1], [305.4, 435.9, 18]], "BEB_cross_section_Å²": {"8 eV": 0.0891, "10 eV": 0.837, "12 eV": 2.16, "15 eV": 4.1, "20 eV": 8.64, "30 eV": 15.6, "50 eV": 21.6, "70 eV": 23.0, "100 eV": 22.6, "200 eV": 18.4, "500 eV": 11.1, "1000 eV": 6.81}, "its_peak": {"eV": 77, "Å²": 23.1}, "BEB_rate_coefficient_for_Maxwellian_electrons_m³_per_s": {"kT = 2 eV": {"value": 1.1e-15, "with_the_methods'_highest_and_lowest_ionisation_energies": [1.1e-15, 1.2e-15]}, "kT = 3 eV": {"value": 6.6e-15, "with_the_methods'_highest_and_lowest_ionisation_energies": [6.6e-15, 6.9e-15]}, "kT = 5 eV": {"value": 3.5e-14, "with_the_methods'_highest_and_lowest_ionisation_energies": [3.5e-14, 3.6e-14]}, "kT = 10 eV": {"value": 1.6e-13, "with_the_methods'_highest_and_lowest_ionisation_energies": [1.6e-13, 1.7e-13]}}, "on_G₀W₀'s_levels": {"G₀W₀_levels_[binding_eV,kinetic_eV,electrons,make-up]": [[7.3, 76.1, 1, "81% C 2p"], [7.7, 55.1, 1, "80% C 2p"], [7.7, 154.9, 1, "70% Co 3d"], [7.9, 47.1, 1, "89% C 2p"], [8.4, 200.8, 1, "96% Co 3d"], [8.6, 38.6, 1, "90% C 2p"], [9.1, 97.9, 2, "48% C 2p, 40% Co 3d"], [9.6, 40.8, 1, "85% C 2p"], [10.0, 37.5, 1, "80% C 2p"], [10.0, 180.3, 1, "80% Co 3d"], [10.1, 161.6, 1, "69% Co 3d, 25% C 2p"], [10.4, 61.3, 1, "69% C 2p"], [10.4, 144.8, 1, "65% Co 3d, 30% C 2p"], [10.8, 198.4, 1, "87% Co 3d"], [11.5, 134.8, 1, "55% Co 3d, 34% C 2p"], [12.7, 37.7, 3, "78% C 2p"], [12.7, 50.3, 1, "71% C 2p"], [13.1, 27.2, 1, "87% C 2p"], [13.2, 30.2, 1, "85% C 2p"], [13.3, 61.6, 1, "59% C 2p, 21% H 1s"], [13.4, 35.9, 2, "70% C 2p, 26% H 1s"], [13.4, 43.5, 1, "65% C 2p, 26% H 1s"], [14.5, 27.4, 4, "61% C 2p, 34% H 1s"], [14.8, 25.9, 1, "67% C 2p, 27% H 1s"], [14.8, 36.4, 3, "74% C 2p"], [14.9, 31.5, 2, "69% C 2p, 22% H 1s"], [16.2, 41.4, 2, "56% C 2p, 20% C 2s"], [17.2, 27.7, 2, "56% C 2p, 30% H 1s"], [17.6, 36.8, 4, "48% C 2p, 25% C 2s"], [22.0, 42.3, 6, "49% C 2s, 32% C 2p"], [23.6, 37.2, 2, "54% C 2s, 26% H 1s"], [24.9, 42.9, 2, "75% C 2s"], [26.6, 38.6, 2, "63% C 2s, 25% C 2p"], [66.9, 113.8, 3, "100% Co 3p", "DFT's"], [70.2, 115.1, 3, "100% Co 3p", "DFT's"], [105.1, 59.9, 1, "97% Co 3s", "DFT's"], [108.1, 60.4, 1, "97% Co 3s", "DFT's"], [279.6, 435.4, 18, "99% C 1s", "DFT's"]], "BEB_cross_section_Å²": {"8 eV": 0.0963, "10 eV": 0.931, "12 eV": 2.28, "15 eV": 4.84, "20 eV": 10.3, "30 eV": 18.4, "50 eV": 25.1, "70 eV": 26.7, "100 eV": 26.3, "200 eV": 21.4, "500 eV": 13.0, "1000 eV": 8.01}, "its_peak": {"eV": 78, "Å²": 26.8}, "BEB_rate_coefficient_for_Maxwellian_electrons_m³_per_s": {"kT = 2 eV": 1.2e-15, "kT = 3 eV": 7.6e-15, "kT = 5 eV": 4.1e-14, "kT = 10 eV": 1.9e-13}, "agreement": "Its first level, at 7.31 eV, is 1% above ωB97M-V's vertical ionisation energy. Its peak is 16% above that on Hartree–Fock's levels, and its rate at kT = 3 eV is 15% above theirs."}, "in_ωB97M-V": {"dipole_moment_D": 1.94, "mean_polarisability_Å³": 19.5}, "atoms_in_ωB97X-D3(BJ)_Å": "Co 0.000 0.000 0.000; C -1.705 0.953 1.127; C -1.851 1.323 -0.237; C -2.013 0.135 -1.002; C -1.984 -0.975 -0.106; C -1.794 -0.468 1.212; H -1.563 1.638 1.964; H -1.818 2.339 -0.632; H -2.151 0.084 -2.082; H -2.104 -2.023 -0.379; H -1.745 -1.061 2.126; C 2.218 -0.911 -2.072; C 1.691 -0.381 -0.788; C 1.862 0.083 0.390; C 2.737 0.501 1.516; H 1.905 -0.273 -2.912; H 3.319 -0.961 -2.061; H 1.824 -1.921 -2.265; H 3.801 0.351 1.271; H 2.502 -0.074 2.424; H 2.580 1.565 1.753", "notes_on_the_results": {"doubts": ["The methods disagree on the spin of CoCp(C2Me2): the singlet is lower in r²SCAN-D4 and B2GP-PLYP-D3(BJ), by up to 0.30 eV. The relaxed CoCp(C2Me2) is taken as the triplet in every method.", "In the reference determinant of B2GP-PLYP-D3(BJ), CoCp(C2Me2) is a mixture of spins (⟨S²⟩ is 2.43, against 2.00 for a pure triplet), which makes B2GP-PLYP-D3(BJ) less sure.", "In ωB97M-V, CoCp(C2Me2)⁺ at the neutral's structure is a mixture of spins (⟨S²⟩ is 1.08, against 0.75 for a pure doublet), and no energy is corrected for that."]}, "run_times": ["ωB97X-D3(BJ) relaxations of a neutral species, with its vibrations, and its single points in four functionals and with spin–orbit coupling, and its ions at that structure, its Hartree–Fock orbitals and its dipole in small fields, in PySCF (21 atoms): 4,100 s on 8 vCPUs (AMD EPYC).", "ωB97X-D3(BJ) single points of a neutral and its cation, with the neutral's Hartree–Fock orbitals and G0W0 levels, in PySCF (21 atoms): 700 s on 8 vCPUs (AMD EPYC)."]}